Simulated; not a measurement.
{"formula": "Mo2NiRh9", "space_group": "P-1", "property": "plasma frequency and Fermi velocity", "method": {"name": "r²SCAN", "program": "The DFT code and BoltzTraP2 26.3.1", "known_error": "In our tests on 28 metals, its plasma frequencies missed the measured ones by 13% in the median and were mostly too high, most of all in the magnets Fe and FeSn, at 1.7 and 2.6 times the measured."}, "notes": ["BoltzTraP2 interpolated the bands from 14564 irreducible k-points. The sums over the Fermi surface are at 300 K, without spin–orbit coupling. The plasma frequency is Drude's, unscreened. All electrons are taken to have one mean free path λ, which isn't calculated. Correlations that make electrons heavier are left out."], "values": {"plasma_frequency_eV": 3.49, "rms_fermi_velocity_1e5_m_per_s": 2.47, "resistivity_times_mean_free_path_1e-16_ohm_m2": 11.1, "lowest_plasma_frequency_eV": 2.97, "highest_plasma_frequency_eV": 3.89, "resistivity_times_mean_free_path_along_best_axis_1e-16_ohm_m2": 9.16, "resistivity_times_mean_free_path_along_worst_axis_1e-16_ohm_m2": 15.4}, "structure": {"cell": {"a": 4.669, "b": 5.99, "c": 6.583, "alpha": 111.33, "beta": 90.42, "gamma": 104.53}, "sites": [["Mo", "2i", 0.0902, 0.7691, 0.5931], ["Ni", "1a", 0, 0, 0], ["Rh", "1h", 0.5, 0.5, 0.5], ["Rh", "2i", 0.1614, 0.4916, 0.1709], ["Rh", "2i", 0.2466, 0.2531, 0.7473], ["Rh", "2i", 0.3266, 0.997, 0.3309], ["Rh", "2i", 0.4099, 0.7537, 0.9148]], "relaxed_in": "r²SCAN", "starting_structure": "a calculated one from the Alexandria database"}, "ground_state": {"method": "r²SCAN", "program": "dft", "energy_above_hull_meV_per_atom": 84, "magnetic_order": "none"}, "notes_on_the_results": {"notes": ["The plasma frequency is 3.89 eV at 11° from [011], 3.54 at 26° from [11−1] and 2.97 at 16° from [101], with a root mean square of 3.49. On their own k-mesh, these sums have 1.05 states per eV and atom at the Fermi level.", "The resistivity times λ is 9.16 × 10⁻¹⁶ Ω m² at 12° from [011], 10.5 at 23° from [11−1] and 15.4 at 17° from [101], with a harmonic mean of 11.1."]}, "run_times": {"this_property": ["r²SCAN single point with band energies, 32 runs (12 atoms, 294 k-points): from 19 s (bands at 857 k-points) to 73 s (bands at 320 k-points) on 16 vCPUs, summing to 21 min.", "BoltzTraP2, band interpolation and Boltzmann transport, 3 runs (12 atoms, 10 bands): from 3 s (232 irreducible k-points) to 14 s (1,802 irreducible k-points) on 4 vCPUs (Intel Xeon), summing to 23 s.", "BoltzTraP2, band interpolation and Boltzmann transport, 2 runs (12 atoms, 10 bands): 58 s (4,999 irreducible k-points) and 13 min (14,564 irreducible k-points) on 32 vCPUs.", "Together these used 13 vCPU-hours."]}}